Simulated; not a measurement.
{"formula": "Zr5AgIn3", "space_group": "P6_3/mcm", "property": "relaxed structure and formation energy", "method": {"name": "r²SCAN", "program": "dft", "known_error": "On alloys and other crystals with few anions or none in our tests, it missed measured formation enthalpies by 0.05 eV per atom and volumes by 1.5% on average. Its competing phases and elements may have used one too. Put on one zero, their energies agreed within 0.13 meV per atom in nine of ten, but about one magnetic run in fifty ended in another state."}, "notes": ["A learned potential took the relaxation's first steps, and DFT finished it. No distortion of lower symmetry was looked for, except any that an order of spins or orbitals brings, so the crystal may be unstable against one.", "The hull is built from a list of measured and predicted phases of these elements, in the same method. Most of those were relaxed by a learned potential and then loosely by DFT, which in a few left the potential's cell as it was.", "In our tests the cohesive energies of 22 transition metals missed by 0.4 eV per atom on average, and a compound carries its elements' errors in proportion.", "The states at the Fermi level are averaged over about 0.1 eV.", "A label such as Zr1 counts that element's sites, in the structure's order.", "The formation energy is relative to ω-Zr (lower in r²SCAN than its usual form), fcc Ag and tetragonal In.", "Our list of phases has no other structure of this formula, so none was compared."], "structure": {"cell": {"a": 8.759, "c": 5.948}, "sites": [["Zr", "4d", "1/3", "2/3", 0], ["Zr", "6g", 0.2986, 0, 0.25], ["Ag", "2b", 0, 0, 0], ["In", "6g", 0.6355, 0, 0.25]], "relaxed_in": "r²SCAN", "before_relaxation": {"source": "a calculated one from the Materials Project", "space_group": "P6_3/mcm", "cell": {"a": 8.757, "c": 5.974}, "sites": [["Zr", "4d", "1/3", "2/3", 0], ["Zr", "6g", 0.2934, 0, 0.25], ["Ag", "2b", 0, 0, 0], ["In", "6g", 0.6316, 0, 0.25]]}}, "values": {"formation_energy_eV_per_atom": -0.309, "energy_above_hull_meV_per_atom": 30, "cohesive_energy_eV_per_atom": 4.59, "band_gap_eV": 0.0, "states_at_fermi_level_per_eV_per_atom": 0.94, "unenhanced_sommerfeld_coefficient_mJ_per_K2_per_mol_of_atoms": 2.21, "density_g_per_cm3": 7.64, "volume_Å3_per_atom": 21.95, "magnetic_order": "none", "list_of_orders": [{"order": "parallel spins (0.2 μB on Zr)", "energy_meV_per_magnetic_atom": -3.3}, {"order": "no moments", "energy_meV_per_magnetic_atom": 0}], "dimensions_of_bonding": 3, "is_polar": false, "nearest_neighbours_Å": {"Zr–In": 2.95, "Ag–Ag": 2.97, "Zr–Zr": 2.97}, "neighbours": {"Zr1": "8 Zr (2 at 2.97 and 6 at 3.42 Å) and 6 In at 3.16 Å", "Zr2": "5 In (3 at 2.95 and 2 at 3.03 Å), 2 Ag at 3.01 Å and 4 Zr at 3.42 Å", "Ag": "2 Ag at 2.97 Å, 6 Zr at 3.01 Å and 6 In at 3.52 Å", "In": "9 Zr (3 at 2.95, 2 at 3.03 and 4 at 3.16 Å) and 2 Ag at 3.52 Å"}, "shortest_distances_of_other_pairs_Å": {"In–In": 3.8}, "lowest_mixture_of_other_formulas": [{"formula": "Zr5In3", "space_group": "I4/mcm", "share_of_atoms": 0.444, "formation_energy_eV_per_atom": -0.375, "structure_is_by_analogy": true}, {"formula": "ZrIn", "space_group": "P4/mmm", "share_of_atoms": 0.333, "formation_energy_eV_per_atom": -0.434, "structure_is_from": "the Materials Project"}, {"formula": "ZrAg", "space_group": "P4/nmm", "share_of_atoms": 0.222, "formation_energy_eV_per_atom": -0.123, "structure_is_from": "the Materials Project"}], "energy_above_that_mixture_meV_per_atom": 30}, "notes_on_the_results": {"notes": ["The relaxed crystal is itself among the listed phases, one from the Materials Project, and the Materials Project or the COD lists a sample in its space group.", "This is the lowest state found from nine collinear starts. The list's distances and energies, per magnetic atom, are from rougher runs with fewer k-points, on the structure relaxed from parallel spins. With the two compared states relaxed and with the full k-points, the lowest of them loses its moments. The atoms that count as magnetic here are 2/5 of the Zr."]}, "run_times": {"relaxation_and_ground_state": ["r²SCAN single point, 9 runs (18 atoms): from 14 s (96 k-points, light settings) to 3.8 min (96 k-points, spin-polarised, light settings) on 4 vCPUs, summing to 11 min.", "r²SCAN single point, 20 runs: from 14 s (18 atoms, 324 k-points) to 2.5 min (36 atoms, 48 k-points, spin-polarised, light settings) on 16 vCPUs (AMD EPYC), summing to 21 min.", "r²SCAN relaxation (18 atoms, 175 k-points, 6 steps): 15 s on 16 vCPUs (AMD EPYC).", "r²SCAN single point with band energies (18 atoms, 175 k-points, bands at 78 k-points): 17 s on 16 vCPUs (AMD EPYC).", "Together these used 6.5 vCPU-hours."]}}